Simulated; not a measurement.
{"property": "hyperfine couplings of a paramagnetic defect, as ESR and ENDOR would see them", "host": "β-Ga₂O₃", "formula": "Ga2O3", "defect": "Ca on a site of Ga next to Ge on a site of Ga", "symbol": "Ca_Ga–Ge_Ga", "charge": 1, "spin_S": "1/2", "lies_on": "site 1 of Ga's 2 kinds (4 O at a mean 1.84 Å in the crystal) and site 2 of Ga's 2 kinds (6 O at a mean 2.00 Å in the crystal)", "method": "Every coupling is calculated by DFT, and not measured, in the plane-wave PAW program VASP 6.6.1 (a patched build), with the tensors as in Szász, Hornos, Marsman and Gali (Phys. Rev. B 88, 075202). Each is under its method's name: the screened hybrid HSE06; DD-PBE0, an unscreened hybrid with a share of 1/ε∞ = 0.265 of exact exchange (with ε∞ from r²SCAN in our DFT code); the meta-GGA r²SCAN; or the GGA PBEsol. With less exact exchange a trapped carrier tends to spread further. The cell has 170 sites, on r²SCAN's lattice from our DFT code, with the Γ point alone, a cutoff of 405 eV and the PAW files Ca_sv_GW, Ga_d_GW, Ge_d_GW and O. The starting structure and the spin came from an earlier search over sites, shapes and spins, in r²SCAN and HSE06 in our DFT code. HSE06 relaxed it at that spin, aiming at forces under 0.05 eV/Å. Each method was then made self-consistent at that one structure and spin, from HSE06's orbitals. The contact term includes VASP's perturbative term for the core's polarisation at O, which VASP finds with a GGA's potential in every method. It leaves out the frozen core's polarisation at Ca, Ga and Ge. The calculation is scalar-relativistic, with no spin–orbit coupling, and so has no g shift and no orbital term. It has no vibrations either. Nuclear spins, moments and abundances are from EasySpin's table, after Stone (IAEA INDC(NDS)-0658 and 0650).", "lab_check": "For nuclei other than transition-metal guests' own, the method passed its check against 73 measured couplings of 45 centres: HSE06's median error in a coupling's size was 7%, with 65 within 30%. DD-PBE0's was 7%, r²SCAN's 10% and PBEsol's 19%. HSE06's median error in 16 measured quadrupole couplings' sizes was 8%, and 58 of 71 centres had the point group of their source's model. Signs weren't checked, and many of the measured values were read from abstracts or from others' tables. Another 8 measured centres have no finished calculation.", "known_error": "In tests in HSE06 on a few centres, the largest coupling of the atom with the most spin changed by up to 7% in a cell twice as large (5 centres, in SiC, AlN, Si₃N₄ and HfO₂), by up to 3% with a higher cutoff and finer grids (9 centres), and by under 1% when relaxed further (10). In the first two of those tests, weaker couplings changed by up to 11% and 6%. All of those were at the Γ point. For five more centres in smaller cells of InGaZnO₄, In₂O₃ and ZnO, three of them at a mean-value point, the higher cutoff and finer grids changed none by over 4%. In narrower gaps the spin reaches further, and the errors are larger: for Se⁺ in Si, in PBEsol, 512 sites on a mesh changed the nearest Si's coupling by about 20%, and a weaker one by over a factor of two. Each PAW file was tested on a few small radicals or free ions, against all-electron X2C in PySCF in the same functional, with the coupling's operator by our own code. Each isotope below has VASP's error in a for the worst test with s-like spin, and for the worst with pure p or d spin, whose a comes from polarisation alone, where there was such a test. Those errors are percentages of the all-electron HSE06 value, and a positive one lies on the side away from zero. With p or d spin, much of r²SCAN's and PBEsol's difference from HSE06 in a is this error in the core's treatment, so b and the atoms' spins compare the functionals more fairly. The field gradients weren't tested in that way. Quadrupole couplings of B, Zn, Ga, Ge and In may be somewhat off. Searching 61 defects again, with three times the random moves, found a lower state at 7 of their 183 stable charges (4%).", "definitions": "Couplings are for H = S·A·I, with the state's whole spin S, and include the sign of the isotope's magnetic moment. The isotropic part a is the contact term. The axial part b is half of the dipolar principal value of largest size, so an axial tensor has a + 2b along its axis and a − b across it. At g = 2, 28.0 MHz splits a line by 1 mT. Vzz is the electric field gradient's principal value of largest size, and η is |Vxx − Vyy|/|Vzz|. In the methods other than HSE06, b and Vzz are from the principal values whose axes lie nearest to HSE06's. An atom's spin is the net spin, in electrons, of all the space that is nearer to it than to any other atom, so a vacancy's is shared among its neighbours. The parts by angular momentum are those within its PAW sphere, which misses much of a diffuse orbital and can take in some of a neighbour's. Places are in Å from the defect's middle. They and the axes are in the Cartesian frame of the primitive cell below. A small v is a vacancy.", "structure_in_HSE06": {"in_words": "One Ge lies on a 4-fold site of Ga, with 4 O at 1.73 to 1.77 Å. One Ca lies on a 6-fold site of Ga, with 6 O at 2.18 to 2.31 Å. Those two atoms are 3.42 Å apart.", "atoms_as_element_x_y_z_spin": ["Ge -1.50 0.77 -0.30 0.00", "Ca 1.50 -0.77 0.30 0.00", "O -0.66 -0.73 -0.07 0.00", "O -1.90 0.77 -2.01 0.00", "O -0.49 2.19 -0.01 0.00", "O -2.71 0.77 0.98 0.00", "O 1.96 0.98 -0.91 0.00", "O 3.57 -0.81 1.14 0.00", "O 1.38 0.91 1.83 0.00", "O 1.38 -2.49 1.82 0.00", "O 1.89 -2.63 -1.02 0.86"]}, "spin_on_all_atoms_by_element": {"HSE06": {"Ca": 0.0, "Ga": -0.01, "Ge": 0.0, "O": 1.02}, "DD-PBE0": {"Ca": 0.0, "Ga": -0.01, "Ge": 0.0, "O": 1.02}, "r²SCAN": {"Ca": 0.0, "Ga": -0.02, "Ge": 0.0, "O": 1.02}, "PBEsol": {"Ca": 0.0, "Ga": -0.01, "Ge": 0.0, "O": 1.01}}, "isotopes": {"⁴³Ca": {"I": "7/2", "γ/2π_MHz/T": -2.869, "Q_barn": -0.0408, "natural_abundance_percent": 0.135, "tests_on_radicals": {"with s-like spin": {"all_electron_a_in_HSE06_MHz": -299, "VASP's_error_percent": {"HSE06": 2, "r²SCAN": 3, "PBEsol": 3}}, "VASP's_error_in_b_in_HSE06_percent": -3}}, "⁷³Ge": {"I": "9/2", "γ/2π_MHz/T": -1.49, "Q_barn": -0.19, "natural_abundance_percent": 7.73, "tests_on_radicals": {"with s-like spin": {"all_electron_a_in_HSE06_MHz": -209, "VASP's_error_percent": {"HSE06": -3, "r²SCAN": -4, "PBEsol": 0}}, "with pure p spin": {"all_electron_a_in_HSE06_MHz": -60.2, "VASP's_error_percent": {"HSE06": -12, "r²SCAN": -18, "PBEsol": 1}}, "VASP's_error_in_b_in_HSE06_percent": -1}}, "¹⁷O": {"I": "5/2", "γ/2π_MHz/T": -5.774, "Q_barn": -0.0256, "natural_abundance_percent": 0.038, "tests_on_radicals": {"with s-like spin": {"all_electron_a_in_HSE06_MHz": -275, "VASP's_error_percent": {"HSE06": 3, "r²SCAN": 15, "PBEsol": 6}}, "with pure p spin": {"all_electron_a_in_HSE06_MHz": -58.8, "VASP's_error_percent": {"HSE06": 5, "r²SCAN": 69, "PBEsol": 19}}, "VASP's_error_in_b_in_HSE06_percent": 2}}, "⁶⁹Ga": {"I": "3/2", "γ/2π_MHz/T": 10.248, "Q_barn": 0.171, "natural_abundance_percent": 60.108, "tests_on_radicals": {"with s-like spin": {"all_electron_a_in_HSE06_MHz": 1783, "VASP's_error_percent": {"HSE06": -1, "r²SCAN": -3, "PBEsol": 0}}, "with pure p spin": {"all_electron_a_in_HSE06_MHz": -310, "VASP's_error_percent": {"HSE06": 22, "r²SCAN": 31, "PBEsol": 5}}, "VASP's_error_in_b_in_HSE06_percent": -2}}}, "about_the_shells": "No symmetry was imposed on the runs. The approximate point group has those of the crystal's operations that keep the nearby atoms within 0.07 Å (0.2 Å in a flexible network, if its bonds match), and the main spins and their couplings within 15%, in HSE06 or on a mesh if one was run. Spins and tensors are averaged over it, since the supercell and its k-point often have less symmetry than the defect. Where they split like nuclei by more than that, the group found is too low. A shell is the nuclei of one element that lie about as far from the defect's middle and whose principal values match within about 5% of the largest, by symmetry or by chance. Its values are their mean, and its place, neighbours and axis are those of one of them. Only the defect's own atoms, those with the most spin and the most strongly coupled are given, and none that lies nearly as close to the defect's image in the next cell. The values are for one frozen structure, whose spin can be gathered on fewer atoms than ESR finds. A real centre that hops or tunnels between like distortions shows their average, and one on another of the host's sites may differ.", "approximate_point_group": "C1", "shells": [{"nucleus": "⁴³Ca", "count": 1, "role": "the defect's own", "place_Å": "1.50 -0.77 0.30", "from_the_nearest_atom_with_the_most_spin_Å": 2.31, "neighbours": "6 O at 2.18 to 2.31 Å", "spin_on_each_atom": {"HSE06": -0.001, "DD-PBE0": -0.001, "r²SCAN": -0.002, "PBEsol": -0.002}, "spin_in_its_sphere_in_HSE06": {"s": -0.001, "d": -0.001}, "isotropic_a_MHz": {"HSE06": 2.27, "DD-PBE0": 2.27, "r²SCAN": 2.53, "PBEsol": 1.68}, "axial_b_MHz": {"HSE06": -0.37, "DD-PBE0": -0.38, "r²SCAN": -0.25, "PBEsol": -0.12}, "principal_values_in_HSE06_MHz": [2.67, 2.61, 1.53], "axis_of_b_in_HSE06": "0.24 0.82 0.51", "quadrupole_coupling_eQVzz/h_MHz": {"HSE06": -3.44, "DD-PBE0": -3.46, "r²SCAN": -3.24, "PBEsol": -2.87}, "η_in_HSE06": 0.31}, {"nucleus": "⁷³Ge", "count": 1, "role": "the defect's own", "place_Å": "-1.50 0.77 -0.30", "from_the_nearest_atom_with_the_most_spin_Å": 4.85, "neighbours": "4 O at 1.73 to 1.77 Å", "spin_on_each_atom": {"HSE06": 0.0, "DD-PBE0": 0.0, "r²SCAN": 0.0, "PBEsol": 0.0}, "isotropic_a_MHz": {"HSE06": 0.1, "DD-PBE0": 0.1, "r²SCAN": 0.12, "PBEsol": 0.03}, "axial_b_MHz": {"HSE06": -0.03, "DD-PBE0": -0.03, "r²SCAN": -0.02, "PBEsol": -0.02}, "principal_values_in_HSE06_MHz": [0.13, 0.12, 0.05], "quadrupole_coupling_eQVzz/h_MHz": {"HSE06": -29.2, "DD-PBE0": -29.3, "r²SCAN": -28.4, "PBEsol": -28.5}, "η_in_HSE06": 0.26}, {"nucleus": "¹⁷O", "count": 1, "role": "the one with the most spin in HSE06", "place_Å": "1.89 -2.63 -1.02", "neighbours": "2 Ga at 1.91 to 2.07 Å and 1 Ca at 2.31 Å", "spin_on_each_atom": {"HSE06": 0.856, "DD-PBE0": 0.868, "r²SCAN": 0.723, "PBEsol": 0.527}, "spin_in_its_sphere_in_HSE06": {"s": 0.013, "p": 0.68}, "isotropic_a_MHz": {"HSE06": -53.9, "DD-PBE0": -55.2, "r²SCAN": -91.3, "PBEsol": -23.5}, "core's_part_of_a_in_HSE06_MHz": 107, "axial_b_MHz": {"HSE06": -127, "DD-PBE0": -128, "r²SCAN": -109, "PBEsol": -77.0}, "principal_values_in_HSE06_MHz": [-307, 74.3, 71.1], "axis_of_b_in_HSE06": "0.99 -0.02 -0.10", "quadrupole_coupling_eQVzz/h_MHz": {"HSE06": -14.3, "DD-PBE0": -14.5, "r²SCAN": -11.6, "PBEsol": -7.16}, "η_in_HSE06": 0.57}, {"nucleus": "⁶⁹Ga", "count": 1, "place_Å": "1.34 -2.34 -2.82", "from_the_nearest_atom_with_the_most_spin_Å": 1.91, "neighbours": "4 O at 1.81 to 1.91 Å", "spin_on_each_atom": {"HSE06": -0.005, "DD-PBE0": -0.005, "r²SCAN": -0.006, "PBEsol": -0.004}, "spin_in_its_sphere_in_HSE06": {"s": -0.004, "p": -0.009, "d": 0.005}, "isotropic_a_MHz": {"HSE06": -73.7, "DD-PBE0": -73.2, "r²SCAN": -75.1, "PBEsol": -57.1}, "axial_b_MHz": {"HSE06": 1.86, "DD-PBE0": 1.91, "r²SCAN": 1.4, "PBEsol": 1.32}, "principal_values_in_HSE06_MHz": [-76.6, -74.4, -69.9], "axis_of_b_in_HSE06": "-0.45 0.01 0.89", "quadrupole_coupling_eQVzz/h_MHz": {"HSE06": 37.4, "DD-PBE0": 37.8, "r²SCAN": 33.1, "PBEsol": 28.8}, "η_in_HSE06": 0.21}, {"nucleus": "⁶⁹Ga", "count": 1, "place_Å": "1.50 -3.97 0.50", "from_the_nearest_atom_with_the_most_spin_Å": 2.07, "neighbours": "6 O at 1.93 to 2.07 Å", "spin_on_each_atom": {"HSE06": -0.005, "DD-PBE0": -0.005, "r²SCAN": -0.006, "PBEsol": -0.004}, "spin_in_its_sphere_in_HSE06": {"s": -0.003, "p": -0.005}, "isotropic_a_MHz": {"HSE06": -44.2, "DD-PBE0": -43.7, "r²SCAN": -44.3, "PBEsol": -37.6}, "axial_b_MHz": {"HSE06": -0.56, "DD-PBE0": -0.56, "r²SCAN": -0.59, "PBEsol": -0.3}, "principal_values_in_HSE06_MHz": [-45.4, -44.1, -43.3], "axis_of_b_in_HSE06": "0.86 -0.28 0.43", "quadrupole_coupling_eQVzz/h_MHz": {"HSE06": 14.8, "DD-PBE0": 15.1, "r²SCAN": 12.5, "PBEsol": 10.2}, "η_in_HSE06": 0.83}, {"nucleus": "¹⁷O", "count": 1, "place_Å": "4.25 -3.79 -2.00", "from_the_nearest_atom_with_the_most_spin_Å": 2.81, "neighbours": "3 Ga at 1.84 to 1.96 Å", "spin_on_each_atom": {"HSE06": 0.053, "DD-PBE0": 0.049, "r²SCAN": 0.09, "PBEsol": 0.104}, "spin_in_its_sphere_in_HSE06": {"s": 0.002, "p": 0.049}, "isotropic_a_MHz": {"HSE06": -11.6, "DD-PBE0": -11.6, "r²SCAN": -17.0, "PBEsol": -10.1}, "core's_part_of_a_in_HSE06_MHz": 7.97, "axial_b_MHz": {"HSE06": -9.67, "DD-PBE0": -8.96, "r²SCAN": -15.2, "PBEsol": -16.4}, "principal_values_in_HSE06_MHz": [-30.9, -2.05, -1.81], "axis_of_b_in_HSE06": "0.90 -0.32 -0.29", "quadrupole_coupling_eQVzz/h_MHz": {"HSE06": 4.33, "DD-PBE0": 4.4, "r²SCAN": 3.55, "PBEsol": 3.34}, "η_in_HSE06": 0.48}, {"nucleus": "¹⁷O", "count": 1, "place_Å": "-0.38 -3.77 -0.01", "from_the_nearest_atom_with_the_most_spin_Å": 2.74, "neighbours": "3 Ga at 1.85 to 1.96 Å", "spin_on_each_atom": {"HSE06": 0.042, "DD-PBE0": 0.04, "r²SCAN": 0.061, "PBEsol": 0.07}, "spin_in_its_sphere_in_HSE06": {"s": 0.001, "p": 0.038}, "isotropic_a_MHz": {"HSE06": -9.19, "DD-PBE0": -9.44, "r²SCAN": -10.7, "PBEsol": -5.71}, "core's_part_of_a_in_HSE06_MHz": 6.3, "axial_b_MHz": {"HSE06": -7.87, "DD-PBE0": -7.52, "r²SCAN": -10.6, "PBEsol": -11.3}, "principal_values_in_HSE06_MHz": [-24.9, -1.49, -1.17], "axis_of_b_in_HSE06": "0.72 0.40 -0.57", "quadrupole_coupling_eQVzz/h_MHz": {"HSE06": 6.84, "DD-PBE0": 6.86, "r²SCAN": 6.34, "PBEsol": 6.05}, "η_in_HSE06": 0.09}, {"nucleus": "⁶⁹Ga", "count": 1, "place_Å": "4.61 -5.33 -3.17", "from_the_nearest_atom_with_the_most_spin_Å": 4.4, "neighbours": "6 O at 1.94 to 2.09 Å", "spin_on_each_atom": {"HSE06": 0.0, "DD-PBE0": 0.0, "r²SCAN": 0.0, "PBEsol": 0.0}, "spin_in_its_sphere_in_HSE06": {"d": 0.001}, "isotropic_a_MHz": {"HSE06": -8.03, "DD-PBE0": -7.34, "r²SCAN": -13.4, "PBEsol": -11.4}, "axial_b_MHz": {"HSE06": 0.7, "DD-PBE0": 0.67, "r²SCAN": 0.79, "PBEsol": 0.72}, "principal_values_in_HSE06_MHz": [-8.86, -8.6, -6.63], "axis_of_b_in_HSE06": "-0.16 0.78 0.60", "quadrupole_coupling_eQVzz/h_MHz": {"HSE06": 12.3, "DD-PBE0": 12.3, "r²SCAN": 12.0, "PBEsol": 11.8}, "η_in_HSE06": 0.28}], "agreement_between_methods": {"about": "Each is against HSE06. The overlap is 1 − Σ|s − s′|/Σ(|s| + |s′|) over all atoms, and is 1 where their spins are the same. The counts and the mean are over the shells above that have a principal value of 5 MHz or more in HSE06, and the mean is of the changes' sizes, in the principal value whose axis lies nearest to that of HSE06's largest. DD-PBE0 has nearly HSE06's share of exact exchange in this host, so their agreement is little test.", "DD-PBE0": {"overlap_of_the_atoms'_spins": 0.99, "shells_with_the_same_sign_of_a": "6 of 6", "same_strongest_shell": true, "mean_change_in_the_largest_principal_value_percent": 3}, "r²SCAN": {"overlap_of_the_atoms'_spins": 0.87, "shells_with_the_same_sign_of_a": "6 of 6", "same_strongest_shell": true, "mean_change_in_the_largest_principal_value_percent": 24}, "PBEsol": {"overlap_of_the_atoms'_spins": 0.68, "shells_with_the_same_sign_of_a": "6 of 6", "same_strongest_shell": true, "mean_change_in_the_largest_principal_value_percent": 28}}, "host_crystal": {"space_group": "C2/m", "primitive_cell_Å": ["0.0000 3.0398 0.0000", "-1.3888 0.0000 5.6410", "6.1283 -1.5199 0.0022"], "supercell_matrix": [[-2, -2, -1], [-4, 1, 0], [1, -1, -2]], "nearest_image_Å": 12.6}, "run_times": ["a rough start in PBEsol or PBEsol+U, an HSE06 relaxation, and the couplings in HSE06 and then in the three other methods, in VASP (170 atoms): 6,855 s on 32 vCPUs (Intel Xeon)."]}